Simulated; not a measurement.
{"formula": "Rb4ThMo4O16", "space_group": "C2/c", "property": "point defect", "of": {"defect": "interstitial H"}, "method": {"name": "r²SCAN supercell at one k-point, searched from several starting structures in PBEsol, corrected for its size, and set against HSE06's band edges", "program": "VASP 6.6.1, with our DFT code for the band edges and the permittivity, and pydefect 0.10.1 for the correction"}, "notes": ["Charges from +1 to −3 were calculated, in a supercell of 100 atoms whose images lie 12.8 Å apart. There, at one mean-value k-point, away from Γ, VASP relaxed 17 defect structures with PBEsol, and then, with r²SCAN, the best at each charge that the defect held. A relaxation stops, often at its first step in the second functional, once it is predicted to gain under 4 meV more in the first or 8 meV in the second, and that gain is counted. One that runs out of steps may have up to 50 meV left. The size correction (after Kumagai and Oba) uses a static permittivity of 7.3 to 10.3 by axis.", "The remaining notes are on the crystal's structure and ground state.", "In a wide-gap oxide of Ti, V, Nb, Ta, Mo or W, the gap in r²SCAN is typically 0 to 15% below the measured edge of absorption, by our tests."], "caution": "Some of these results are doubtful; see the notes after them.", "structure": {"cell": {"a": 26.921, "b": 6.39, "c": 11.408, "beta": 114.05}, "sites": [["Rb", "8f", 0.1106, 0.2483, 0.2058], ["Rb", "8f", 0.2253, 0.2523, 0.6494], ["Th", "4e", 0, 0.7475, 0.25], ["Mo", "8f", 0.0509, 0.2453, 0.474], ["Mo", "8f", 0.1637, 0.2176, 0.9182], ["O", "8f", 0.0027, 0.0535, 0.381], ["O", "8f", 0.0318, 0.362, 0.5919], ["O", "8f", 0.0554, 0.4408, 0.3678], ["O", "8f", 0.0911, 0.1583, 0.8393], ["O", "8f", 0.114, 0.1328, 0.5546], ["O", "8f", 0.1806, 0.4221, 0.8389], ["O", "8f", 0.1834, 0.2852, 0.0804], ["O", "8f", 0.1976, 0.01, 0.4051]], "relaxed_in": "r²SCAN", "starting_structure": "a measured one from the Crystallography Open Database"}, "values": {"host_band_gap_eV": 5.15, "stable_charges": null, "transition_levels": [{"charges": "+1/0", "above_valence_band_eV": 3.33, "below_conduction_band_eV": 1.81, "kind": "electron localised at the defect"}, {"charges": "0/-1", "above_valence_band_eV": null, "below_conduction_band_eV": null}], "formation_energy_with_fermi_level_at_valence_band_top_eV": {"+1": -2.38, "0": 0.95, "-1": null}, "formation_energy_with_fermi_level_in_mid_gap_eV": 0.19, "growth_for_these_energies": {"favours_the_defect": "most", "chemical_potentials_from_elements_at_0_K_eV": {"H": -0.71}, "in_equilibrium_with": ["H₂ gas at 1000 K and 1 bar"]}, "unpaired_electrons": {"+1": 0, "0": 1, "-1": 0}, "capture_of_a_carrier": {"charge_before": 0, "captures": "hole", "zero_phonon_line_eV": 3.33, "relaxation_energy_eV": 1.2, "mean_phonon_energy_meV": 90, "huang_rhys_factor": null, "classical_barrier_to_nonradiative_capture_eV": 0.94, "emission_peak_if_radiative_eV": 2.13, "emission_width_at_300_K_eV": 0.8}}, "ground_state": {"method": "r²SCAN", "program": "our DFT code", "energy_above_hull_meV_per_atom": 0, "magnetic_order": "none"}, "notes_on_the_results": {"notes": ["Aligned by the mean electrostatic potential, HSE06's valence-band top lies 0.71 eV below r²SCAN's, and its conduction-band bottom 0.37 eV above r²SCAN's, whose gap is 4.06 eV with the supercell's settings. These values leave out spin–orbit coupling, which hardly changes the ground state's gap. Unless it is said below, a deep level stays put while those edges move, so its depth changes by that edge's shift.", "At the level (+1/0) the electron is localised on a single Mo (one with 4 O neighbours). Its energy is taken from the orbital that it fills, in the distorted cell with that orbital empty, since r²SCAN would spread it out, and moves with the conduction-band bottom from r²SCAN to HSE06.", "At a charge of +1, it has 2 O at 1.18 to 1.26 Å, and 2 O atoms have moved 0.6 to 0.8 Å off their sites. At a charge of −2, with one unpaired electron and 80% of the atoms' spin on one Mo, it has 1 Mo at 1.79 Å and 1 Rb at 2.59 Å. At a charge of 0 the defect has the localised electron. 70% of its orbital is on one Mo, with 17% in all on two O nearby. The Mo's 4 bonds to O, of 1.73 to 1.82 Å, lengthen by between 0.02 and 0.14 Å. A bond breaks between one H and one O, which part from 1.18 to 1.87 Å.", "At a charge of 0 the defect can capture a hole from the valence-band top, which frees 3.33 eV. The atoms then move, by 4.8 amu^½ Å in mass-weighted distance, and give 1.20 eV to phonons, so the emission peaks at 2.13 eV. Of that relaxation, 0.33 eV is the correction for the cell's size, mostly for the ions' polarisation beyond it. The motion and its forces are only those within the cell. By the forces that set off that motion, the phonons' mean energy is 90 meV, and so the Huang–Rhys factor is 13. That makes the band 0.78 eV wide at half its height in the cold, and 0.80 eV at 300 K. The two states' parabolas cross 0.94 eV up, which is the classical barrier to capture without light. Any error in HSE06's gap passes into these energies. Stiff modes rule the phonons' mean energy, and far softer ones the atoms' motion, so that Huang–Rhys factor can't be trusted. The hole is taken from its band's edge, though by this method it first traps itself in this crystal, by 0.89 eV, which would lower the zero-phonon line by as much. In our tests in GaN, this method's emission peaks were 0.15 to 0.9 eV too low.", "The closed shell at a charge of −1 came out unstable beside a stable open one, from whose structure it wasn't started. So a lower form or spin of it may have been missed, and its energy and levels aren't settled. A charge more negative than −1 would be unusual for this defect, and isn't counted. Its last electrons may be trapped on the host's atoms beside it. By this method an electron also traps itself in the perfect crystal, by 1.05 eV, so no more than the rest of its depth binds it to the defect. Whether a charge more negative than −1 is stable isn't known, since that turns on an energy that this method can't give.", "These numbers aren't settled, and are only for information. The charges that came out stable are +1, 0 and −2. With the Fermi level at the valence-band top, the formation energy came out at 5.90 eV at a charge of −1 and 10.62 eV at −2. Counted from the valence-band top, the runs put the level (0/−2) at 4.84 eV.", "H₂ is taken as no richer than at 1000 K and 1 bar, and all else is at 0 K. Steam and hydrogen's other gaseous compounds are counted only as solids at 0 K, so in a crystal that hydrogen reduces easily the true formation energy is higher. With the Fermi level less than 2.38 eV above the valence-band top its energy is below zero, so it would form until it had pushed the Fermi level back.", "Its structure at a charge of −1 isn't described here, and may differ by bonds that are broken or made. Only its likeliest places were calculated, so a lower one may have been missed. Only the nearest neighbours are listed, so longer bonds may be left out. In such a compound of Mo, HSE06's gap may be too wide as well as too narrow, and the levels' depths err with it. The edges' error also passes into the formation energies of charged states, and of those with a shallow or localised carrier."], "on_the_method": {"known_error": "This sort of defect wasn't checked systematically, but donors' levels deeper than 0.1 eV were 0.4 eV from measured ones on average, and anion vacancies' 0.6 eV; formation energies were 0.5 eV off for Schottky and Frenkel pairs, nearly all in halides, and a like calculation of neutral oxygen vacancies was 0.8 eV off."}}, "run_times": {"this_property": ["Our DFT code, r²SCAN single point (50 atoms, 15 k-points): 12 s on 16 vCPUs (AMD EPYC).", "Our DFT code, HSE06 single point with band energies (50 atoms, 9 k-points, bands at 4 k-points): 6.1 min on 32 vCPUs (AMD EPYC).", "Our DFT code, r²SCAN single point with band energies (50 atoms, 36 k-points, bands at 4 k-points): 22 s on 16 vCPUs (AMD EPYC).", "Our DFT code, r²SCAN DFPT Γ-point phonons, permittivity and Born charges with their ground state (50 atoms, 15 k-points, further k-points of its own for the field's response): 4.4 min on 16 vCPUs (AMD EPYC).", "pydefect, finite-size charge corrections, 24 runs: 2 to 3 s each on 4 vCPUs, summing to 60 s.", "Its runs, timed or not, include those on the perfect crystal, and any on an element, but not those behind its hull of competing phases."]}}